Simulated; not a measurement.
{"property": "how strain changes a point defect's energies", "host": "orthorhombic NiSi", "formula": "NiSi", "defect": "In on a site of Si", "symbol": "In_Si", "method": "Plane-wave PAW DFT, in a supercell of 96 sites with 4×4×4 k-points, Methfessel–Paxton smearing of 0.2 eV and the defect's own symmetry, at 0 K and without vibrations, dispersion or spin–orbit coupling. It started on that site and was rattled and relaxed, and no other site was searched. PBEsol relaxed the atoms to 0.005 eV/Å without strain, and to 0.01 at each strain of the series. r²SCAN and RPBE each moved the atoms again, without strain. Each method has its own lattice and elastic constants, and its cutoff's middle is 390 eV in PBEsol, 570 eV in r²SCAN and 390 eV in RPBE. Each relaxed cell was searched for lower electronic states of that symmetry. A strained one starts from the unstrained structure and magnetic order, so another form may come lower under strain. Dipoles come from the stress less the perfect supercell's, averaged over the defect's own symmetry.", "known_error": "On about 4×4×4 k-points the main method (PBEsol, or RPBE in Fe, Co and Ni) missed 63 measured volumes of solutes and vacancies in elemental metals by just over 25% of their mean size on average, with every clear sign right, which narrowly fails a mark that was set beforehand. It was worst in iron and for both vacancies that were checked, whose contractions came out about twice the measured ones. No compound was checked. The series' departures from straight lines depend on the k-mesh, and are unsure.", "definitions": "Strain and stress are positive in tension. The conventional cell's a lies along x and its b in the plane of x and y, and tensors are listed as xx, yy, zz, yz, xz and xy. The elastic dipole is minus the formation energy's slope in the strain, with the atoms' chemical potentials fixed. The relaxation volume is that energy's slope in the pressure, where 1 Å³ is 6.24 meV/GPa. It's the crystal's change of volume at a fixed number of sites. An atom's listed neighbours are only its nearest, and may leave out bonds that are over about a tenth longer. Under biaxial strain the crystal is a film on the named plane with a free face, and under uniaxial stress a bar along the named direction with free sides, both by linear elasticity.", "notes": ["In this host the slopes under biaxial strain or uniaxial stress depend on the k-mesh, and are rough. In four repeats on a finer k-mesh in this host, a slope under biaxial strain or uniaxial stress moved by 12 to 43% of its record's largest."], "host_crystal": {"space_group": "Pnma", "a_b_c_Å": {"PBEsol": [5.099, 3.359, 5.511], "r²SCAN": [5.111, 3.345, 5.568], "RPBE": [5.213, 3.378, 5.667]}, "volume_per_atom_Å3": {"PBEsol": 11.8, "r²SCAN": 11.9, "RPBE": 12.48}, "bulk_modulus_GPa": {"PBEsol": 182, "r²SCAN": 179, "RPBE": 156}, "elastic_constants_in_PBEsol_GPa": {"C11": 294, "C12": 178, "C13": 100, "C22": 244, "C23": 165, "C33": 246, "C44": 119, "C55": 142, "C66": 141}}, "structure_in_PBEsol": {"point_group_within_0.04_Å": "m", "in_words": "One In has 6 Ni at 2.46 to 2.56 Å and 2 Si at 2.76 Å, and lies on a site of Si, which in the perfect crystal has 6 neighbours at a mean 2.33 Å.", "nearest_atoms_Å": ["In 0.00 0.00 0.00", "Ni 1.75 0.00 -1.72", "Ni -1.08 -1.84 1.22", "Ni -1.08 1.84 1.22", "Ni 1.65 1.80 0.47", "Ni 1.65 -1.80 0.47", "Ni -0.94 0.00 -2.38", "Si -1.89 -1.71 -1.08", "Si -1.89 1.71 -1.08"]}, "Bader_charges_and_volumes_in_PBEsol": "In +0.51 e and 14.7 Å³; the perfect host's Ni -0.57 e and 12.2 Å³; the perfect host's Si +0.57 e and 11.4 Å³", "elastic_dipole_eV": {"PBEsol": [11.1, 9.4, 9.6, 0.0, -0.9, 0.0], "r²SCAN": [11.3, 9.4, 10.2, 0.0, -0.9, 0.0], "RPBE": [11.0, 8.6, 9.8, 0.0, -0.8, 0.0]}, "relaxation_volume_Å3": {"PBEsol": 8.9, "r²SCAN": 9.3, "RPBE": 10.2}, "slopes_of_the_formation_energy": {"meV_per_%_of_biaxial_strain": {"(0 0 1)": {"PBEsol": -102, "r²SCAN": -107, "RPBE": -98}}, "meV_per_%_of_strain_under_uniaxial_stress": {"[1 0 0]": {"PBEsol": -47, "r²SCAN": -49, "RPBE": -50}}}, "agreement_of_the_methods": "Each of the defect's volumes and slopes has 3 methods. Of the 3 that aren't close to zero, they agree on every sign, and their range is a median 9% of the largest size.", "series_in_PBEsol": {"hydrostatic_pressure": {"volume_change_%": [-1.5, 0.0, 1.5], "pressure_GPa": [2.82, 0.0, -2.63], "defect": {"change_in_formation_energy_meV": [154, 0, -150], "mean_distance_from_In_to_its_6_nearest_Ni_Å": [2.474, 2.488, 2.501]}}, "biaxial_strain_on_(0 0 1)": {"strain_%": [-2.0, -1.0, 0.0, 1.0, 2.0], "stress_GPa": [-6.68, -3.2, 0.0, 2.91, 5.59], "volume_change_per_unit_strain": 0.92, "defect": {"change_in_formation_energy_meV": [188, 97, 0, -109, -229], "mean_distance_from_In_to_its_6_nearest_Ni_Å": [2.473, 2.48, 2.488, 2.497, 2.507]}}, "uniaxial_stress_along_[1 0 0]": {"strain_%": [-1.0, 0.0, 1.0], "stress_GPa": [-1.74, 0.0, 1.46], "volume_change_per_unit_strain": 0.32, "defect": {"change_in_formation_energy_meV": [46, 0, -51], "mean_distance_from_In_to_its_6_nearest_Ni_Å": [2.484, 2.488, 2.492]}}}, "run_times": ["PBEsol relaxation, in the DFT code (96 atoms): 17 s on 32 vCPUs (Intel Xeon).", "PBEsol relaxation and search for lower states of the perfect supercell, in the DFT code (96 atoms): 40 s on 32 vCPUs (AMD EPYC).", "PBEsol relaxation and search for lower states, in the DFT code (96 atoms): 166 s on 32 vCPUs (Intel Xeon).", "PBEsol relaxations and searches for lower states under strain of the perfect supercell, in the DFT code, 3 runs (96 atoms): 86 to 167 s each on 32 vCPUs (AMD EPYC).", "PBEsol relaxations and searches for lower states under strain, in the DFT code, 3 runs (96 atoms): 306 to 800 s each on 32 vCPUs (AMD EPYC, Intel Xeon).", "r²SCAN relaxation and search for lower states of the perfect supercell, in the DFT code (96 atoms): 93 s on 32 vCPUs (AMD EPYC).", "r²SCAN relaxation and search for lower states, in the DFT code (96 atoms): 330 s on 32 vCPUs (Intel Xeon).", "RPBE relaxation and search for lower states of the perfect supercell, in the DFT code (96 atoms): 44 s on 32 vCPUs (AMD EPYC).", "RPBE relaxation and search for lower states, in the DFT code (96 atoms): 157 s on 32 vCPUs (Intel Xeon)."]}